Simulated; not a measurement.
{"formula": "Tl2PbHfSe4", "space_group": "C2/c", "property": "effective masses", "method": {"name": "r²SCAN+rVV10 without spin–orbit coupling or phonons, as the bare bands' conductivity masses, averaged over each edge's carriers at 300 K", "program": "The DFT code and BoltzTraP2 26.3.1", "known_error": "Without spin–orbit coupling, masses in compounds of Tl, Pb, Bi, Po or At can be far off, and in our tests on two lead chalcogenides were about four times the measured ones or more."}, "notes": ["A carrier's mass is the harmonic mean over directions.", "The distance to the next band is the least at one k-point, among the states within 0.1 eV of the edge.", "Spin–orbit coupling on its heavy atoms can change the masses markedly.", "Coordinates of k are in the reciprocal axes of the conventional cell.", "The remaining notes are on the crystal's structure and ground state.", "Without spin–orbit coupling, the gap in r²SCAN+rVV10 of a compound of Pb, Bi or Po can be far wider than the real one, as it is in PbTe and Bi₂Te₃.", "With spin–orbit coupling a gap in r²SCAN+rVV10 is usually too narrow, so it needn't be nearer the real one than the gap without."], "structure": {"cell": {"a": 15.937, "b": 8.498, "c": 6.994, "beta": 109.15}, "sites": [["Tl", "8f", 0.248, 0.1261, 0.2282], ["Pb", "4e", 0, 0.8774, 0.25], ["Hf", "4e", 0, 0.3771, 0.25], ["Se", "8f", 0.0987, 0.3973, 0.0039], ["Se", "8f", 0.1088, 0.1582, 0.4667]], "relaxed_in": "r²SCAN+rVV10", "starting_structure": "a measured one from the Crystallography Open Database"}, "values": {"electron_mass_mₑ": 0.31, "electron_masses_by_direction_mₑ": {"at 13° from [10−1]": 0.23, "along b": 0.31, "at 32° from [101]": 0.45}, "electron_density_of_states_mass_mₑ": 0.31, "effective_density_of_conduction_states_at_300_K_per_cm3": 4.3e+18, "conduction_bottom_at": "Γ", "distance_to_the_next_conduction_band_eV": 0.69, "hole_mass_mₑ": 0.32, "hole_masses_by_direction_mₑ": {"at 5° from the normal to the bc plane": 0.2, "along b": 0.41, "at 5° from c": 0.51}, "hole_density_of_states_mass_mₑ": 0.34, "effective_density_of_valence_states_at_300_K_per_cm3": 5e+18, "valence_top_at": "zone-boundary point k = (1, 0, 0)", "distance_to_the_next_valence_band_eV": 0.81}, "ground_state": {"method": "r²SCAN+rVV10", "program": "dft", "energy_above_hull_meV_per_atom": 0, "magnetic_order": "none"}, "run_times": {"this_property": ["r²SCAN+rVV10 single point with band energies, 6 runs (16 atoms, 60 k-points): from 19 s (bands at 42 k-points) to 75 s (bands at 233 k-points) on 16 vCPUs, summing to 4.2 min.", "BoltzTraP2, band interpolation and Boltzmann transport (16 atoms, 3 bands, 728 irreducible k-points): 21 s on 4 vCPUs (AMD EPYC).", "Together these used 69 vCPU-minutes."]}}